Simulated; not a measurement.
{"formula": "Cs2Au2Cd3", "space_group": "C2/m", "property": "plasma frequency and Fermi velocity", "method": {"name": "r²SCAN", "program": "The DFT code and BoltzTraP2 26.3.1", "known_error": "In our tests on 28 metals, its plasma frequencies missed the measured ones by 13% in the median and were mostly too high, most of all in the magnets Fe and FeSn, at 1.7 and 2.6 times the measured."}, "notes": ["BoltzTraP2 interpolated the bands from 1876 irreducible k-points. The sums over the Fermi surface are at 300 K, without spin–orbit coupling. The plasma frequency is Drude's, unscreened. All electrons are taken to have one mean free path λ, which isn't calculated. Correlations that make electrons heavier are left out."], "structure": {"cell": {"a": 13.449, "b": 4.733, "c": 8.659, "beta": 124.45}, "sites": [["Cs", "4i", 0.3629, 0, 0.2311], ["Au", "4i", 0.3829, 0, 0.7993], ["Cd", "2a", 0, 0, 0], ["Cd", "4i", 0.1678, 0, 0.4215]], "relaxed_in": "r²SCAN", "starting_structure": "a calculated one from the Open Quantum Materials Database"}, "values": {"plasma_frequency_eV": 3.69, "rms_fermi_velocity_1e5_m_per_s": 7.16, "resistivity_times_mean_free_path_1e-16_ohm_m2": 28.3, "lowest_plasma_frequency_eV": 1.74, "highest_plasma_frequency_eV": 4.8, "resistivity_times_mean_free_path_along_best_axis_1e-16_ohm_m2": 18.0, "resistivity_times_mean_free_path_along_worst_axis_1e-16_ohm_m2": 86.3}, "ground_state": {"method": "r²SCAN", "program": "dft", "energy_above_hull_meV_per_atom": 3, "magnetic_order": "none"}, "notes_on_the_results": {"notes": ["The plasma frequency is 4.80 eV along b, 3.83 at 16° from the normal to the ab plane and 1.74 at 16° from a, with a root mean square of 3.69. On their own k-mesh, these sums have 0.33 states per eV and atom at the Fermi level.", "The resistivity times λ is 18.0 × 10⁻¹⁶ Ω m² along b, 25.6 at 17° from the normal to the ab plane and 86.3 at 17° from a, with a harmonic mean of 28.3."]}, "run_times": {"this_property": ["r²SCAN single point with band energies, 7 runs (7 atoms, 225 k-points): from 9 s (bands at 320 k-points) to 33 s (bands at 700 k-points) on 16 vCPUs, summing to 2.1 min.", "BoltzTraP2, band interpolation and Boltzmann transport, 4 runs (7 atoms, 4 bands): from 4 s (270 irreducible k-points) to 20 s (1,876 irreducible k-points) on 4 vCPUs (AMD EPYC), summing to 35 s.", "Together these used 36 vCPU-minutes."]}}